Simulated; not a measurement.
{"formula": "RbNaSb2O4", "space_group": "C2", "property": "refractive index and optical absorption", "method": {"name": "r²SCAN by independent particles, moved to HSE06's gap, without excitons, local fields, phonons or spin–orbit coupling", "program": "dft", "known_error": "In our tests on 54 crystals with direct gaps over 1.2 eV, it missed the refractive index measured below the gap by 3% on average, while Abbe numbers were about a quarter too high, and absorption near the edge was often only half the measured."}, "notes": ["If p, d or f levels of Sb form a band edge, spin–orbit coupling mixes them, which can brighten a weak or forbidden transition, though not one that parity forbids, and can shrink the spread between polarisations.", "The onsets share the error of HSE06's gap. In our tests on 31 oxides and halides of Zn, Cd, Ga, In, Ge, Sn or Sb, HSE06's gap was nearly always narrower than the measured one, by 0.55 eV on average.", "Coordinates of k are in the reciprocal axes of the conventional cell.", "The remaining notes are on the crystal's structure and ground state.", "The gap in r²SCAN is typically 20 to 30% too narrow, by our tests."], "structure": {"cell": {"a": 7.524, "b": 9.846, "c": 5.51, "beta": 127.08}, "sites": [["Rb", "2a", 0, 0, 0], ["Na", "2b", 0, 0.2334, 0.5], ["Sb", "2a", 0, 0.5884, 0], ["Sb", "2b", 0, 0.759, 0.5], ["O", "4c", 0.1995, 0.6394, 0.4759], ["O", "4c", 0.1994, 0.713, 0.984]], "relaxed_in": "r²SCAN", "starting_structure": "a calculated one from the Open Quantum Materials Database"}, "values": {"refractive_index_at_long_wavelengths": 1.85, "electronic_permittivity": 3.42, "refractive_index_at_589_nm": 1.91, "refractive_index_at_589_nm_by_polarisation": {"along b": 1.84, "nearly perpendicular to the bc plane": 1.89, "at 7° from c": 1.99}, "birefringence_at_long_wavelengths": 0.143, "birefringence_at_589_nm": 0.156, "abbe_number": 18, "onset_of_direct_absorption_at_1_per_μm_eV": 3.45, "onset_above_band_gap_eV": 0.17, "onset_of_direct_absorption_at_10_per_μm_eV": 4.54, "direct_absorption_at_589_nm_per_μm": 0, "efficiency_of_an_ideal_solar_cell_0.5_μm_thick_by_direct_absorption_percent": 1.3}, "ground_state": {"method": "r²SCAN", "program": "dft", "energy_above_hull_meV_per_atom": 29, "magnetic_order": "none"}, "notes_on_the_results": {"notes": ["Every transition is moved up by 0.65 eV, which makes the least direct gap 3.43 eV, as in HSE06. The band gap in HSE06 is 3.28 eV, and without phonons nothing is absorbed between the two.", "The transition across r²SCAN's least direct gap, at a point near k = (0.21, 1, 0.04), is weak: its Kane energy 2|p|²/m is 0.57 eV, as a mean over polarisations. The first transition at that point whose mean Kane energy is 1 eV or more lies 1.00 eV higher.", "Some polarisation reaches 1 per μm at 3.43 eV, and at 3.91 eV all of them do, a spread of 0.48 eV. The first polarisation lies along b and the last along c, 90° apart.", "Up to 10 eV, the mean ε₂, smoothed by 0.1 eV, has peaks of 4.4 at 5.0 eV, 3.4 at 6.2 eV, 3.5 at 7.4 eV and 3.2 at 9.1 eV."]}, "run_times": {"this_property": ["HSE06 single point with band energies (8 atoms, 60 k-points, bands at 4 k-points): 13 s on 16 vCPUs (Intel Xeon).", "r²SCAN single point with independent-particle optics (8 atoms, 5×5×5 k-mesh, 68 bands, k·p interpolation between the k-points): 65 s on 4 vCPUs (Intel Xeon).", "r²SCAN single point with independent-particle optics (8 atoms, 5×5×5 k-mesh, 1 k-point for the optics, 16 empty bands): 28 s on 4 vCPUs (Intel Xeon).", "Together these used 9.7 vCPU-minutes."]}}